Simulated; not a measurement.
{"formula": "Rb2AuBr2Cl2", "space_group": "P-1", "property": "magnetic ground state among collinear orders", "method": {"name": "r²SCAN+rVV10", "program": "dft", "known_error": "On insulators without a U in our tests, it told rightly whether a magnet has a net moment or is an antiferromagnet in 124 of 135, missed measured ordered moments by 0.4 μB on average, and gave an order to 9 of 22 that really have none. Its competing phases and elements may have used any of our builds. Put on one zero, their energies agreed within 0.13 meV per atom in nine of ten, but about one magnetic run in fifty ended in another state."}, "notes": ["The moments are spins alone, and a site's is that within a sphere whose radius is about 0.4 of its atom's shortest bond.", "The values with spin–orbit coupling rest on a further run, with no atom moved and the spins started along c. All the others leave it out.", "Without a U, the gap in r²SCAN+rVV10 of a compound with moments on an open d shell can be several times too narrow."], "caution": "Some of these results are doubtful; see the notes after them.", "structure": {"cell": {"a": 5.495, "b": 6.665, "c": 7.034, "alpha": 115.13, "beta": 98.27, "gamma": 91.19}, "sites": [["Rb", "2i", 0.2493, 0.6513, 0.3665], ["Au", "1a", 0, 0, 0], ["Br", "2i", 0.2939, 0.6857, 0.8999], ["Cl", "2i", 0.1953, 0.1446, 0.3699]], "relaxed_in": "r²SCAN+rVV10", "starting_structure": "a calculated one from the Alexandria database"}, "values": {"magnetic_order": "antiferromagnetic", "kind_of_order_is_decided_in_this_method": true, "net_moment_μB_per_formula_unit": 0.0, "site_moments_μB": {"Au": [0.39, -0.39], "Br": [0.11, -0.11], "Cl": [0.09, -0.09]}, "with_spin_orbit": {"sizes_of_spin_moments_μB": {"Au": 0.38}}, "without_it_on_the_same_k_points": {"sizes_of_spin_moments_μB": {"Au": 0.39}}, "list_of_orders": [{"order": "the ground state's order (spins opposed in all of the Au–Au pairs at 5.50 Å, none at 6.67 Å and all at 7.03 Å)", "energy_meV_per_magnetic_atom": -23}, {"order": "spins opposed in none of the Au–Au pairs at 5.50 Å, all at 6.67 Å and none at 7.03 Å", "energy_meV_per_magnetic_atom": -23}, {"order": "spins opposed in all of the Au–Au pairs at 5.50 Å, all at 6.67 Å and none at 7.03 Å", "energy_meV_per_magnetic_atom": -15.6}, {"order": "spins opposed in none of the Au–Au pairs at 5.50 Å, none at 6.67 Å and all at 7.03 Å", "energy_meV_per_magnetic_atom": -15.2}, {"order": "parallel spins", "energy_meV_per_magnetic_atom": 0}]}, "ground_state": {"method": "r²SCAN+rVV10", "program": "dft", "energy_above_hull_meV_per_atom": 59}, "notes_on_the_results": {"notes": ["By their coarse meshes of k-points, the list's energies can be several meV off.", "Spins are opposed in all of the Au–Au pairs at 5.50 Å and in none at 6.67 Å. The spins form alternating (1 0 −1) layers, 4.5 Å apart.", "This is the lowest state found from 13 collinear starts. The list's distances and energies, per Au, are from rougher runs with fewer k-points, on the structure relaxed from parallel spins. With the full k-points, and relaxed only where that promised a gain, this state lies 23 meV per Au below parallel spins. Relaxing this order promised next to no gain, so its structure is the one to which the parallel start relaxed. The list leaves out further states, from −8.7 up."]}}